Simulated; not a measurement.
{"conductor": "PtSi (MnP type)", "space_group": "Pnma (62)", "shape": "a free-standing wire along [001]", "atoms_in_the_bare_cut's_repeat": "Pt14Si14", "nominal_diameter_nm_at_r²SCAN's_lattice": 0.95, "series": ["The wires of PtSi (MnP type) along [001]"], "about": "The ballistic conductance counts the channels that are open along the current, with the atoms at rest. It's the most that this perfect periodic structure could pass, with ideal contacts, and isn't a resistivity: a real line conducts far less once it's longer than a mean free path, and roughness can scatter its surface's states most.", "method": "Plane-wave PAW DFT in VASP, in r²SCAN, PBEsol, RPBE and PBEsol+SOC, at 450 eV, with the datasets Si and Pt, about 11 Å of vacuum and no dipole correction. The structure is r²SCAN's, and in PBEsol and RPBE it's scaled evenly to that method's own bulk volume, without being relaxed again. PBEsol+SOC adds spin–orbit coupling to PBEsol's converged potential, without further self-consistency. The self-consistent run, which gives the work function, has a Gaussian smearing of 0.06 eV, and k-points that span 60 Å or more. In its fixed potential we took the bands and their slopes at 31 k-points in r²SCAN, on a mesh that is 3 times as fine near the Fermi level. Our own script then continued each level linearly across its cell of that mesh, found the chemical potential at 300 K, and averaged the number of open channels over the electrons' energies. The bulk's values are calculated likewise, along the same direction. The nominal diameter and cross-section are those of a cylinder that holds the conductor's atoms at the bulk's mean volume for an atom. The excess energy is at 0 K, over as much of the bulk crystal as its atoms make. 1 fΩ m² is 10⁻¹⁵ Ω m², and one quantum is 77.5 µS.", "structure_found_by": "Of the round cuts of about this diameter through the crystal, we took the one that breaks the fewest bonds for its girth and keeps near the formula, by a count of bonds and not by DFT. It keeps r²SCAN's bulk lattice along its axis, in the shortest repeat. PBEsol relaxed all its atoms, both as cut and from a shaken start with no symmetry. The shaken one ended no lower, to within 9 meV, so r²SCAN then relaxed the other. Longer repeats and other packings weren't searched, so it needn't be the lowest form, and a real wire might reconstruct or break up. r²SCAN's relaxation has 0.1 eV of smearing, and k-points that span 80 Å or more. With those it also tried a start with parallel moments and one with mixed signs. No moment of 0.1 μB stayed that lowers the cell by 3 meV, so the final runs start with no spin. r²SCAN was also searched again with its final run's settings, from parallel and mixed moments, and the lowest settled state is taken if it's over 3 meV lower, in that method alone and with no further relaxation.", "tests": "Our sums gave free electrons' exact conductance within 1% in one, two and three dimensions, but they can miscount at a node or a small gap, usually upwards, unless the mesh there is very fine. Several metals' bulk conductances are within about 1% of those that a second code, our DFT code, gave by another method, and CoSi's and CuAl2's within 3%. A finer mesh moved most tested bulks' by at most about 1%. In six wires, of Cu, Ru, Mo, NiAl, CoSi and NbAs, a cutoff of 600 eV, 5 Å more vacuum or denser k-points in the self-consistent run moved r²SCAN's conductance by at most 1.3%, its excess energy by 0.2% and its work function by 0.09 eV (2%). Two other settings matter more. ", "lab_check": "The conductance hasn't been checked against measurements. The work functions missed our check, on 24 clean faces of ten elements, in films of 1.5 nm or more, against Derry, Kern and Worth's recommended values (as arXiv:1902.07811 quotes them). On average r²SCAN's were 0.28 eV (5.9%) off, PBEsol's 0.20 eV (4.2%) and RPBE's 0.41 eV (8.7%), mostly too low, where our mark was 5%. Their changes between faces were 38 to 43% off, against a mark of 35%, though about 89% had the right sign.", "doubts": ["Some of these results are doubtful; see the notes after them."], "results": {"r²SCAN": {"ballistic_conductance_along": {"[001]": {"in_quanta_of_2e2_over_h": 1.54, "per_area_of_the_cross_section_per_fOhm_m2": 0.168, "the_bulk's_per_fOhm_m2": 0.391, "over_the_bulk's": 0.429, "quanta_with_the_chemical_potential_shifted_by_eV": {"-0.2": 1.72, "-0.1": 1.27, "+0.1": 2.88, "+0.2": 1.76}, "conductivity_over_the_bulk's_if_all_states_had_one_lifetime": 0.121}}, "gap_eV": 0.04, "density_of_states_at_the_chemical_potential_per_eV_and_atom_of_the_conductor": 0.305, "the_bulk's_density_of_states": 0.222, "work_function_eV": 4.67, "excess_energy_eV_per_atom": 0.684, "excess_energy_per_nominal_surface_J_m2": 1.72}, "PBEsol": {"lengths_scaled_by": 0.9954, "ballistic_conductance_along": {"[001]": {"in_quanta_of_2e2_over_h": 1.41, "per_area_of_the_cross_section_per_fOhm_m2": 0.155, "the_bulk's_per_fOhm_m2": 0.398, "over_the_bulk's": 0.39, "quanta_with_the_chemical_potential_shifted_by_eV": {"-0.2": 1.83, "-0.1": 1.33, "+0.1": 2.9, "+0.2": 1.78}, "conductivity_over_the_bulk's_if_all_states_had_one_lifetime": 0.113}}, "gap_eV": 0.05, "density_of_states_at_the_chemical_potential_per_eV_and_atom_of_the_conductor": 0.286, "the_bulk's_density_of_states": 0.233, "work_function_eV": 4.67, "excess_energy_eV_per_atom": 0.737, "excess_energy_per_nominal_surface_J_m2": 1.87}, "RPBE": {"lengths_scaled_by": 1.0107, "ballistic_conductance_along": {"[001]": {"in_quanta_of_2e2_over_h": 2.32, "per_area_of_the_cross_section_per_fOhm_m2": 0.248, "the_bulk's_per_fOhm_m2": 0.384, "over_the_bulk's": 0.646, "quanta_with_the_chemical_potential_shifted_by_eV": {"-0.2": 1.8, "-0.1": 1.26, "+0.1": 2.71, "+0.2": 1.82}, "conductivity_over_the_bulk's_if_all_states_had_one_lifetime": 0.207}}, "density_of_states_at_the_chemical_potential_per_eV_and_atom_of_the_conductor": 0.424, "the_bulk's_density_of_states": 0.243, "work_function_eV": 4.52, "excess_energy_eV_per_atom": 0.542, "excess_energy_per_nominal_surface_J_m2": 1.34}, "PBEsol+SOC": {"lengths_scaled_by": 0.9954, "ballistic_conductance_along": {"[001]": {"in_quanta_of_2e2_over_h": 0.66, "per_area_of_the_cross_section_per_fOhm_m2": 0.0727, "the_bulk's_per_fOhm_m2": 0.39, "over_the_bulk's": 0.186, "quanta_with_the_chemical_potential_shifted_by_eV": {"-0.2": 1.35, "-0.1": 1.22, "+0.1": 2.04, "+0.2": 1.85}, "conductivity_over_the_bulk's_if_all_states_had_one_lifetime": 0.0373}}, "gap_eV": 0.07, "density_of_states_at_the_chemical_potential_per_eV_and_atom_of_the_conductor": 0.235, "the_bulk's_density_of_states": 0.242}}, "agreement_on_the_conductance_per_area": {"[001]": {"range_across_methods_as_percent_of_their_mean": 109, "it_is": "below the bulk's in every method"}}, "inside_the_wire": {"about": "In r²SCAN. The shares of the conductance along [001] weigh each state by its projections on the atoms' spheres, which favour d orbitals.", "a_bond_joins_atoms_of_the_ideal_cut_within_A": 2.9, "percent_of_the_bulk's_bonds_lost": 28, "mean_change_in_a_bond's_length_percent": -0.9, "widest_distance_across_between_nuclei_A": 8.8, "percent_of_atoms_that_lost_a_bond": 75, "percent_of_the_conductance_on_those": 81}, "structure_in_r²SCAN": {"repeat_A": [[5.953, 0.0, 0.0]], "currents'_directions": {"[001]": [1.0, 0.0, 0.0]}, "atoms_A": [["Pt", 1.229, 5.229, 8.774], ["Si", 5.619, 5.384, 10.598], ["Si", 3.434, 5.093, 7.594], ["Pt", 4.655, 3.08, 8.269], ["Si", 2.432, 3.265, 9.389], ["Pt", 4.764, 6.863, 8.751], ["Si", 2.571, 6.923, 9.761], ["Pt", 1.902, 5.438, 11.782], ["Si", 0.194, 3.226, 6.243], ["Pt", 4.241, 3.464, 11.002], ["Si", 0.23, 6.899, 6.686], ["Pt", 4.344, 7.202, 11.59], ["Pt", 1.57, 5.176, 5.847], ["Pt", 1.147, 1.868, 8.001], ["Si", 5.886, 1.9, 10.066], ["Si", 3.257, 1.709, 6.902], ["Pt", 4.009, 3.735, 5.545], ["Si", 0.226, 3.879, 12.662], ["Pt", 3.998, 6.634, 5.787], ["Pt", 1.127, 8.31, 8.337], ["Si", 0.672, 7.365, 12.329], ["Pt", 1.641, 2.435, 11.483], ["Si", 5.56, 8.883, 10.28], ["Si", 4.081, 5.1, 12.817], ["Si", 3.213, 8.205, 7.341], ["Si", 5.564, 5.246, 4.569], ["Pt", 1.893, 8.786, 11.0], ["Pt", 1.886, 2.203, 5.142]]}, "notes_on_the_results": {"doubts": ["An atom moved by 0.8 Å from the ideal cut, so this has partly rebuilt itself, and may no longer have the named faces or the crystal's packing.", "In r²SCAN, PBEsol and PBEsol+SOC it has a gap, so only thermal carriers conduct, and their number is very unsure, as these functionals usually underestimate gaps. The work function is then counted from within that gap."]}, "run_times": ["r²SCAN relaxation of a bulk crystal, in VASP, 2 runs (8 atoms): 146 to 396 s each on 16 vCPUs (AMD EPYC).", "r²SCAN bands of a bulk crystal, in VASP (8 atoms): 696 s on 32 vCPUs (AMD EPYC).", "PBEsol relaxation of a bulk crystal, in VASP, 2 runs (8 atoms): 35 to 185 s each on 16 vCPUs (Intel Xeon).", "PBEsol bands of a bulk crystal, in VASP (8 atoms): 383 s on 32 vCPUs (Intel Xeon).", "RPBE relaxation of a bulk crystal, in VASP, 2 runs (8 atoms): 37 to 181 s each on 16 vCPUs (AMD EPYC, Intel Xeon).", "RPBE bands of a bulk crystal, in VASP (8 atoms): 431 s on 32 vCPUs (AMD EPYC).", "PBEsol bands with spin–orbit coupling of a bulk crystal, in VASP (8 atoms): 1,578 s on 32 vCPUs (AMD EPYC).", "PBEsol relaxation of a wire, in VASP, which ended unfinished, 3 runs (28 atoms): 1,216 to 1,587 s each on 32 vCPUs (AMD EPYC, Intel Xeon).", "PBEsol relaxation of a wire, in VASP, 2 runs (28 atoms): 242 to 360 s each on 32 vCPUs (Intel Xeon).", "r²SCAN relaxation of a wire, in VASP (28 atoms): 1,612 s on 32 vCPUs (AMD EPYC).", "r²SCAN single point of a wire, in VASP, 4 runs (28 atoms): 972 to 1,229 s each on 32 vCPUs (AMD EPYC, Intel Xeon).", "r²SCAN bands of a wire, in VASP (28 atoms): 1,105 s on 32 vCPUs (AMD EPYC).", "r²SCAN single point of a bulk crystal, in VASP (8 atoms): 236 s on 16 vCPUs (AMD EPYC).", "PBEsol bands of a wire, in VASP (28 atoms): 997 s on 32 vCPUs (AMD EPYC).", "PBEsol single point of a bulk crystal, in VASP (8 atoms): 139 s on 16 vCPUs (AMD EPYC).", "RPBE bands of a wire, in VASP (28 atoms): 728 s on 32 vCPUs (AMD EPYC).", "RPBE single point of a bulk crystal, in VASP (8 atoms): 133 s on 16 vCPUs (AMD EPYC).", "PBEsol bands with spin–orbit coupling of a wire, in VASP (28 atoms): 3,940 s on 32 vCPUs (AMD EPYC)."]}